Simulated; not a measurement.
{"formula": "SrNb3O7N", "space_group": "Cm", "property": "elastic stiffness", "method": {"name": "r²SCAN, from the stresses under strains of about 1% with the atoms relaxed, at 0 K", "program": "dft", "known_error": "In our tests of r²SCAN on semiconductors and insulators without moments, the bulk modulus was typically 6% from the measured one (167 crystals), and the shear modulus 4%, mostly too high (57)."}, "notes": ["The constants are the independent ones, in Voigt's notation, with x along a and y in the plane of a and b.", "The first three moduli are a polycrystal's, as Hill's means of Reuss's and Voigt's bounds, and they give the sound speeds and the Debye temperature. The hydrostatic bulk modulus is a single crystal's, in the limit of zero pressure. The minimum conductivity is Cahill's estimate of what vibrations alone would carry in the same solid fully disordered, at high temperature, and isn't the crystal's.", "An elastically stable crystal can still have unstable vibrations.", "The remaining notes are on the crystal's structure and ground state.", "The gap in r²SCAN is typically 20 to 30% too narrow, by our tests."], "structure": {"cell": {"a": 20.502, "b": 3.795, "c": 8.864, "beta": 90.62}, "sites": [["Sr", "2a", 0, 0, 0], ["Sr", "2a", 0.0377, 0, 0.4945], ["Nb", "2a", 0.2525, 0, 0.9746], ["Nb", "2a", 0.3844, 0, 0.2905], ["Nb", "2a", 0.3932, 0, 0.6851], ["Nb", "2a", 0.6422, 0, 0.8094], ["Nb", "2a", 0.6436, 0, 0.1831], ["Nb", "2a", 0.7778, 0, 0.4981], ["O", "2a", 0.1708, 0, 0.16], ["O", "2a", 0.3107, 0, 0.4957], ["O", "2a", 0.3162, 0, 0.1519], ["O", "2a", 0.317, 0, 0.8349], ["O", "2a", 0.4443, 0, 0.5023], ["O", "2a", 0.4545, 0, 0.1692], ["O", "2a", 0.4561, 0, 0.8273], ["O", "2a", 0.5789, 0, 0.6641], ["O", "2a", 0.5818, 0, 0.3284], ["O", "2a", 0.7223, 0, 0.6509], ["O", "2a", 0.7247, 0, 0.3379], ["O", "2a", 0.7321, 0, 0.0078], ["O", "2a", 0.8698, 0, 0.6581], ["O", "2a", 0.8715, 0, 0.3429], ["N", "2a", 0.174, 0, 0.8381], ["N", "2a", 0.5917, 0, 0.9992]], "relaxed_in": "r²SCAN", "starting_structure": "a calculated one from the Alexandria database"}, "values": {"bulk_modulus_GPa": 121, "shear_modulus_GPa": 47.3, "young_modulus_GPa": 126, "poisson_ratio": 0.33, "elastically_stable": true, "elastic_constants_GPa": {"C11": 157, "C12": 96.3, "C13": 78.7, "C22": 276, "C23": 90.7, "C33": 168, "C44": 51.6, "C55": 45.5, "C66": 35.3, "C15": -1.4, "C25": -3.9, "C35": -0.8, "C46": -1.1}, "density_g_per_cm3": 4.74, "hydrostatic_bulk_modulus_GPa": 117, "bulk_modulus_bounds_GPa": [117, 126], "shear_modulus_bounds_GPa": [45.8, 48.8], "universal_anisotropy_index": 0.41, "bulk_over_shear_modulus": 2.56, "young_moduli_along_x_y_z_GPa": [107, 203, 120], "linear_compressibilities_along_x_y_z_per_TPa": [3.95, 1.09, 3.52], "longitudinal_sound_speed_km_per_s": 6.24, "transverse_sound_speed_km_per_s": 3.16, "mean_sound_speed_km_per_s": 3.54, "debye_temperature_K": 434, "minimum_lattice_thermal_conductivity_W_per_m_K": 1.2}, "ground_state": {"method": "r²SCAN", "program": "dft", "energy_above_hull_meV_per_atom": 104, "magnetic_order": "none"}, "run_times": {"this_property": ["r²SCAN relaxation in a fixed cell for the elastic constants, 9 runs (24 atoms, 80 k-points): from 34 s (4 steps) to 97 s (8 steps) on 16 vCPUs, summing to 10 min."]}}